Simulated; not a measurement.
{"formula": "LiTlHPO3", "space_group": "C2", "property": "point defect", "of": {"defect": "S on O's site", "site": ["O", "4c", 0.1494, 0.5633, 0.5871]}, "method": {"name": "r²SCAN+rVV10 supercell at one k-point, searched from several starting structures in PBEsol, corrected for its size, and set against HSE06's band edges", "program": "VASP 6.6.1, with our DFT code for the band edges and the permittivity, and pydefect 0.10.1 for the correction", "known_error": "This sort of defect wasn't checked systematically, but donors' levels deeper than 0.1 eV were 0.4 eV from measured ones on average, and anion vacancies' 0.6 eV, and localised holes were up to 0.8 eV too deep; formation energies were 0.5 eV off for Schottky and Frenkel pairs, nearly all in halides, and a like calculation of neutral oxygen vacancies was 0.8 eV off."}, "notes": ["Charges from +2 to −2 were calculated, in a supercell of 84 atoms whose images lie 10.6 Å apart. There, at one mean-value k-point, away from Γ, VASP relaxed 19 defect structures with PBEsol, and then, with r²SCAN+rVV10, the best at each charge that the defect held. A relaxation stops, often at its first step in the second functional, once it is predicted to gain under 4 meV more in the first or 8 meV in the second, and that gain is counted. One that runs out of steps may have up to 50 meV left. The size correction (after Kumagai and Oba) uses a static permittivity of 9.6 to 13.7 by axis. Of three sites it is on the one that is lowest at a charge of 0, by 0.03 and 0.37 eV in PBEsol. Its other charges were started only there, and on another site its levels may differ.", "An electron that might trap itself beside it wasn't sought. Only the nearest neighbours are listed, so longer bonds may be left out. In such a compound of Tl, HSE06's gap may be too wide as well as too narrow, and the levels' depths err with it. The edges' error also passes into the formation energies of charged states, and of those with a shallow or localised carrier.", "The remaining notes are on the crystal's structure and ground state.", "The gap in r²SCAN+rVV10 is typically 20 to 30% too narrow, by our tests.", "With spin–orbit coupling a gap in r²SCAN+rVV10 is usually too narrow, so it needn't be nearer the real one than the gap without."], "caution": "Some of these results are doubtful; see the notes after them.", "structure": {"cell": {"a": 14.194, "b": 5.006, "c": 5.317, "beta": 90.73}, "sites": [["Li", "4c", 0.2483, 0, 0.1843], ["Tl", "4c", 0.0891, 0.0319, 0.7497], ["H", "4c", 0.0568, 0.6013, 0.2177], ["P", "4c", 0.1429, 0.4919, 0.3083], ["O", "4c", 0.1362, 0.1904, 0.268], ["O", "4c", 0.1494, 0.5633, 0.5871], ["O", "4c", 0.2202, 0.6218, 0.1512]], "relaxed_in": "r²SCAN+rVV10", "starting_structure": "a measured one from the Crystallography Open Database"}, "values": {"host_band_gap_eV": 5.14, "stable_charges": [1, 0], "further_charges_may_be_stable": true, "transition_levels": [{"charges": "+1/0", "above_valence_band_eV": 1.22, "below_conduction_band_eV": 3.92, "kind": "hole localised at the defect"}], "formation_energy_with_fermi_level_at_valence_band_top_eV": {"+1": -0.39, "0": 0.83}, "formation_energy_with_fermi_level_in_mid_gap_eV": 0.83, "growth_for_these_energies": {"chemical_potentials_from_elements_at_0_K_eV": {"S": -1.17, "O": -3.35}, "in_equilibrium_with": ["solid PH₃ from our own calculations", "solid Tl₃PO₄ from the Materials Project", "solid TlH₂PO₄ from the Materials Project", "solid TlP₂ (structure by analogy)", "solid Tl₂S from the Materials Project"]}, "unpaired_electrons": {"+1": 1, "0": 0}, "capture_of_a_carrier": {"charge_before": 1, "captures": "electron", "zero_phonon_line_eV": 3.92, "relaxation_energy_eV": 1.01, "mean_phonon_energy_meV": 48, "huang_rhys_factor": null, "classical_barrier_to_nonradiative_capture_eV": 2.08, "emission_peak_if_radiative_eV": 2.9, "emission_width_at_300_K_eV": 0.61}}, "ground_state": {"method": "r²SCAN+rVV10", "program": "our DFT code", "energy_above_hull_meV_per_atom": 1, "magnetic_order": "none"}, "notes_on_the_results": {"notes": ["Aligned by the mean electrostatic potential, HSE06's valence-band top lies 0.41 eV below r²SCAN+rVV10's, and its conduction-band bottom 0.25 eV above r²SCAN+rVV10's, whose gap is 4.47 eV with the supercell's settings. These values leave out spin–orbit coupling, which narrows the ground state's gap by 0.39 eV. Unless it is said below, a deep level stays put while those edges move, so its depth changes by that edge's shift.", "At the level (+1/0) the hole is localised on and around one Tl (one with 1 S neighbour). Its energy is taken from the orbital that it empties, in the distorted cell with that orbital filled, since r²SCAN would spread it out, and moves with the valence-band top from r²SCAN to HSE06.", "At a charge of 0, it has 1 P at 2.01 Å and 1 Li at 2.41 Å, where O had 1 P at 1.53 Å and 1 Li at 1.91 Å, and lies 0.5 Å off the site. At a charge of −1, with one unpaired electron and 65% of the atoms' spin on two Tl, it has 1 P at 2.01 Å and 1 Li at 2.37 Å, where O had 1 P at 1.53 Å and 1 Li at 1.91 Å, and lies 0.5 Å off the site. At a charge of −2, it has 1 Li at 2.39 Å, 3 H at 2.49 to 2.80 Å and 2 Tl at 2.59 to 2.84 Å, where O had 1 P at 1.53 Å, 1 Li at 1.91 Å, 1 H at 2.36 Å and 2 Tl at 2.65 to 2.93 Å (of which 1 P is now 3.23 Å away), and lies 0.9 Å off the site, and one P atom has moved 1.2 Å away from the defect's site. At a charge of +1 the defect has the localised hole. 36% of its orbital is on one Tl, with 28% on one S and 15% in all on two O nearby. The Tl's bond to S, of 2.94 Å, shortens by 0.23 Å.", "By these energies the crystal can't form from H₂ and O₂ at 1000 K and 1 bar (−0.71 eV for H and −1.10 eV for O), so the growth that needs the least of those gases is taken, whether or not it is the best.", "At a charge of +1 the defect can capture an electron from the conduction-band bottom, which frees 3.92 eV. The atoms then move, by 6.3 amu^½ Å in mass-weighted distance, and give 1.01 eV to phonons, so the emission peaks at 2.90 eV. Of that relaxation, 0.35 eV is the correction for the cell's size, mostly for the ions' polarisation beyond it. The motion and its forces are only those within the cell. By the forces that set off that motion, the phonons' mean energy is 48 meV, and so the Huang–Rhys factor is 21. That makes the band 0.52 eV wide at half its height in the cold, and 0.61 eV at 300 K. The two states' parabolas cross 2.1 eV up, which is the classical barrier to capture without light. Any error in HSE06's gap passes into these energies. Stiff modes rule the phonons' mean energy, and far softer ones the atoms' motion, so that Huang–Rhys factor can't be trusted. The electron is taken from its band's edge, though by this method it first traps itself in this crystal, by 0.86 eV, which would lower the zero-phonon line by as much. In our tests in GaN, this method's emission peaks were 0.15 to 0.9 eV too low.", "At a charge of −2 at least one starting structure didn't settle, or rearranged the whole cell, and is left out.", "These further numbers aren't settled. A state at a charge of +2 isn't counted, since this method can't put a further, loosely held hole on the same footing as the trapped first one. If it is counted, then by r²SCAN+rVV10's own states, at +2, +1, 0, −1 and −2, without the trapped one, (+2/0) lies 0.87 eV above the valence-band top.", "At a charge of −1, but for the move of the conduction-band bottom to HSE06's, electrons are bound hardly more deeply than in the perfect crystal, if at all, and may lie on the host. So that charge isn't counted. By this method a hole also traps itself in the perfect crystal, by 0.78 eV, so no more than the rest of its depth binds it to the defect. Whether a charge more negative than 0 is stable isn't known, since that turns on an energy that this method can't give.", "These numbers aren't settled, and are only for information. With the Fermi level at the valence-band top, the formation energy came out at 5.48 eV at a charge of −1 and 10.14 eV at −2. Counted from the valence-band top, the runs put the level (0/−1) at 4.65 eV and the level (−1/−2) at 4.65 eV.", "With the Fermi level less than 0.39 eV above the valence-band top its energy is below zero, so it would form until it had pushed the Fermi level back. The supercell's shape and volume were held, and the strain around this S reaches its images, so the formation energies may be too high or too low."]}, "run_times": {"this_property": ["Our DFT code, r²SCAN single point, 2 runs (14 atoms): 11 s (60 k-points) and 19 s (192 k-points) on 4 vCPUs (AMD EPYC).", "Our DFT code, r²SCAN single point with band energies, 2 runs (14 atoms, 60 k-points): 8 s (bands at 68 k-points) and 11 s (bands at 110 k-points) on 16 vCPUs (AMD EPYC).", "Our DFT code, HSE06 single point with band energies (14 atoms, 36 k-points, bands at 7 k-points): 58 s on 16 vCPUs (Intel Xeon).", "Our DFT code, r²SCAN single point with band energies (14 atoms, 100 k-points, bands at 4 k-points): 15 s on 4 vCPUs (Intel Xeon).", "Our DFT code, r²SCAN DFPT Γ-point phonons, permittivity and Born charges with their ground state (14 atoms, 60 k-points, further k-points of its own for the field's response): 39 s on 16 vCPUs (Intel Xeon).", "pydefect, finite-size charge corrections, 30 runs: 2 to 4 s each on 4 vCPUs, summing to 82 s.", "Its runs, timed or not, include those on the perfect crystal, and any on an element, but not those behind its hull of competing phases."]}}